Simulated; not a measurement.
{"formula": "Ni2VS3", "space_group": "P2_1/m", "property": "magnetic ground state among collinear orders", "method": {"name": "r²SCAN+rVV10", "program": "dft", "known_error": "On metals of V to Ni other than oxides and halides in our tests, it told rightly whether a magnet has a net moment or is an antiferromagnet in 82 of 96, made strong magnets' net moments 14% too large on average, and gave moments to 13 of 22 that have no magnetic order. Its competing phases and elements may have used any of our builds. Put on one zero, their energies agreed within 0.13 meV per atom in nine of ten, but about one magnetic run in fifty ended in another state."}, "notes": ["The moments are spins alone, and a site's is that within a sphere whose radius is about 0.4 of its atom's shortest bond.", "A label such as Ni1 counts that element's sites, in the structure's order.", "Moments that are too large can reverse the polarisation's sign, as they do in iron.", "In our tests, without rVV10, r²SCAN made most magnetic metals' net moments too large, a few by over half. A weak moment can be several times too large, and even a large one may not be real.", "Without a U, r²SCAN+rVV10 can turn an insulating sulfide or selenide with moments into a metal, as r²SCAN did GaV₄S₈ in our tests, though most such metals had no gap in HSE06 either."], "caution": "Some of these results are doubtful; see the notes after them.", "structure": {"cell": {"a": 6.41, "b": 3.385, "c": 9.054, "beta": 100.91}, "sites": [["Ni", "2e", 0.0749, 0.25, 0.423], ["Ni", "2e", 0.6008, 0.25, 0.0854], ["V", "2e", 0.2206, 0.25, 0.7086], ["S", "2e", 0.5583, 0.25, 0.8308], ["S", "2e", 0.7273, 0.25, 0.4823], ["S", "2e", 0.949, 0.25, 0.1761]], "relaxed_in": "r²SCAN+rVV10", "starting_structure": "a calculated one from the Alexandria database"}, "values": {"magnetic_order": "ferrimagnetic", "kind_of_order_is_decided_in_this_method": false, "net_moment_μB_per_formula_unit": 0.2, "magnetisation_T": 0.024, "site_moments_μB": {"Ni1": 0.32, "Ni2": 0.38, "V": -0.63, "S1": 0.08, "S2": 0.06, "S3": 0.06}, "spin_polarisation_at_fermi_level_percent": -17, "list_of_orders": [{"order": "spins opposed in none of the Ni2–Ni2 pairs at 2.49 Å, all of the Ni1–V pairs at 2.58 Å, all of the Ni2–V pairs at 2.62 Å, all of the Ni1–V pairs at 4.25 Å, none of the V–V pairs at 4.59 Å, all of the Ni1–Ni2 pairs at 4.96 Å and none of the Ni2–V pairs at 5.70 Å", "energy_meV_per_magnetic_atom": -0.1}, {"order": "the ground state's order (spins opposed in none of the Ni2–Ni2 pairs at 2.49 Å, all of the Ni1–V pairs at 2.58 Å, all of the Ni2–V pairs at 2.62 Å, all of the Ni1–V pairs at 4.25 Å, none of the V–V pairs at 4.59 Å, none of the Ni1–Ni2 pairs at 4.96 Å and all of the Ni2–V pairs at 5.70 Å)", "energy_meV_per_magnetic_atom": 0}, {"order": "spins opposed in none of the Ni2–Ni2 pairs at 2.49 Å, all of the Ni2–V pairs at 2.62 Å, all of the V–V pairs at 4.59 Å and all of the Ni2–V pairs at 5.70 Å (0.3 μB on only half of the Ni)", "energy_meV_per_magnetic_atom": 3.4}, {"order": "spins opposed in all of the Ni2–Ni2 pairs at 2.49 Å, all of the Ni1–V pairs at 2.58 Å, all of the Ni2–V pairs at 2.62 Å, all of the Ni1–V pairs at 4.25 Å, none of the V–V pairs at 4.59 Å, all of the Ni1–Ni2 pairs at 4.96 Å and all of the Ni2–V pairs at 5.70 Å", "energy_meV_per_magnetic_atom": 3.6}]}, "ground_state": {"method": "r²SCAN+rVV10", "program": "dft", "energy_above_hull_meV_per_atom": 113}, "notes_on_the_results": {"notes": ["Another order lies about as low in the rougher runs, and the net moment is small, so the kind of order isn't decided.", "By their coarse meshes of k-points, the list's energies can be several meV off.", "The polarisation is averaged over about 0.1 eV, and is negative since it favours the minority spin.", "Spins are parallel out to 2.50 Å, and opposed in all of the Ni1–V pairs at 2.58 Å and in all of the Ni2–V pairs at 2.62 Å. DFT often gives a metal weak moments that the real one lacks, so this one's may not be real.", "No state is clearly lower than this one, of those found from 51 collinear starts. The list's distances and energies, per Ni or V atom, are from rougher runs with fewer k-points, on the structure relaxed from parallel spins. With the two compared states relaxed and with the full k-points, the lowest of them lies 0.3 meV per Ni or V atom below this state, which is too little to count. Some spins of a parallel start turned over by themselves, so there is no relaxed parallel state to compare with. The list leaves out further states, from +3.6 up."]}}